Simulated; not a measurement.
{"formula": "Ba2SrAs2", "space_group": "P-3m1", "property": "spin–orbit splittings at the band edges", "method": {"name": "r²SCAN with spin–orbit coupling", "program": "dft", "known_error": "In our tests on 11 semiconductors with no atom heavier than tellurium, r²SCAN's split-off energies were typically 5% under the measured ones (in Carrier and Wei, arXiv:cond-mat/0403409), while its gaps are usually too narrow, and its spin splittings have had only one test against measurement (Sakano et al., arXiv:1205.3005)."}, "notes": ["The bands, and so the gap, were made self-consistent with spin–orbit coupling, with no atom moved.", "The crystal has an inversion, which with time reversal keeps every level twofold, so no band's spins are split."], "caution": "The crystal's structure or ground state is in some doubt; see the notes after the results.", "values": {"r²SCAN_gap_without_the_coupling_eV": 0.65, "r²SCAN_gap_with_the_coupling_eV": 0.65, "valence_top_at": "Γ", "conduction_bottom_at": "K", "valence_spin_splitting_meV": 0, "valence_spin_splitting_coefficient_α_eV_Å": 0, "conduction_spin_splitting_meV": 0, "conduction_spin_splitting_coefficient_α_eV_Å": 0}, "structure": {"cell": {"a": 5.439, "c": 7.017}, "sites": [["Ba", "2d", "1/3", "2/3", 0.3041], ["Sr", "1a", 0, 0, 0], ["As", "2d", "1/3", "2/3", 0.7946]], "relaxed_in": "r²SCAN+rVV10", "starting_structure": "a guess, made by putting other elements into another crystal's structure, and relaxing or resizing it with learned potentials"}, "ground_state": {"method": "r²SCAN+rVV10", "program": "dft", "energy_above_hull_meV_per_atom": 62, "magnetic_order": "none"}, "notes_on_the_results": {"notes": ["Without the coupling, neither edge is a threefold level that lies clear of the other bands, so no split-off energy is given.", "The remaining notes are on the crystal's structure and ground state.", "At its size, the gap in r²SCAN+rVV10 is typically 20 to 40% too narrow, by our tests, and can be under half the real one."]}, "run_times": {"this_property": ["r²SCAN single point, 2 runs (5 atoms): 3 s (72 k-points) and 4 s (288 k-points) on 4 vCPUs (AMD EPYC).", "r²SCAN single point with band energies, 3 runs (5 atoms, 144 k-points): from 4 s (bands at 17 k-points) to 7 s (bands at 105 k-points) on 4 vCPUs (AMD EPYC), summing to 16 s.", "r²SCAN+SOC single point with band energies (5 atoms, 100 k-points, with a search for the band edges over many further k-points): 6 s on 16 vCPUs (Intel Xeon).", "Together these used 3.1 vCPU-minutes."]}}